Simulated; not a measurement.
{"compound": "Y(C5H5)3", "formula": "C15H15Y", "g_per_mol": 284.2, "ligands_with_charges_guessed_from_their_bond_lengths": {"C5H5": "c1cc[cH-]c1, bound by 5 C in the start"}, "crystal": "This packing is hypothetical. The start is the measured structure of Ho(C5H5)3 (at 130 K, Baisch et al., 2006, doi:10.1021/om060226w; COD 4075336), with its Ho replaced by Y. A real crystal of the compound, if there is one, may pack or join in another way, which would probably make it less volatile. As it's used here, it's in P2_1/c and is made of molecules that are joined by long bonds, with 8 C15H15Y in a primitive cell.", "method": "Plane-wave PAW DFT in VASP 6.6.1, at 520 eV, without spin–orbit coupling. rev-vdW-DF2 relaxed the crystal, with its cell and in its starting symmetry unless a mode at Γ proved clearly unstable, and the free molecule. r²SCAN-D4, r²SCAN+rVV10 and, in all but the dearest crystals, PBE0-D4 are single points on those structures. The compound is taken to stay this crystal and to evaporate whole: melting, other crystal forms, the loss of a ligand and decomposition weren't calculated, so a value doesn't show that it can be sublimed. Each molecule is in a cube that keeps it over 9 Å from its images, with a dipole correction. The crystal's k-mesh is 2×2×1 for its energies, in a primitive cell of 8.3×14.1×19.2 Å, and repeats over at least 10.5 Å for its relaxation. PBE0's exact exchange is cut off at 7 Å in both phases. No larger or smaller molecule was tried in the vapour. Its vibrations weren't calculated, so it has no vapour pressure, and the crystal's stability is untested.", "known_errors": ["In a check against measurements, rev-vdW-DF2 met our marks for enthalpies and temperatures, but missed our mark for changes between like compounds. They're mostly halides, carbonyls, cyclopentadienyls and β-diketonates, with no amide or alkoxide. Some vibrations, single points and gases' shapes were redone after its first scores.", "On 69 measured crystals the enthalpy's mean error was 13% in rev-vdW-DF2, 13% in r²SCAN-D4, 19% in r²SCAN+rVV10 and 11% in PBE0-D4, with biases of +8%, +3%, +17% and +3%. Part of that is the measurements', as two of one compound differ by 13% on average, in the 39 that have several. In rev-vdW-DF2 the change between 92 like pairs was off by 14 kJ/mol (81% of its mean size), with the right sign in 40 of the 53 changes of 10 kJ/mol or more.", "On 29, the kelvins at which a measured pressure is reached were off by 8%, 12%, 8% and 12%, in that order of methods, and the pressures by a mean 1.0, 1.6, 1.0 and 1.7 powers of ten. For the 16 metal-organics, hypothetical packings included, log10 of the calculated pressure over the measured one averaged +1.2, +1.9, +0.1 and +2.4, and 9 M(acac)3's entropies of sublimation were 12 to 20% too high, which r²SCAN+rVV10's high enthalpies offset.", "Hypothetical packings were off by 24% in 25 enthalpies and 15% in 6 temperatures, in rev-vdW-DF2. The worst temperature, ZrBr4's, was off by -44%.", "A second DFT program, our DFT code, repeated 44 early crystals' static energies on the same structures. It differed by a mean 1.5% in r²SCAN+rVV10, but was always lower in rev-vdW-DF2: by 4 to 7% for compounds with carbon, and by up to 18% for halides.", "In small crystals, 680 eV (six tested) or finer grids (five) moved the static energies by 0.6% at most. Another 3 Å on the least vacuum and the mesh's least repeat (eleven) moved them by up to 0.3%, or 2% in SbI3. A larger cell for the vibrations moved six crystals' entropies by up to 1.6%, and their lowest optical modes by up to 7%, but in 39 whose first cell had forces of over 0.04 eV/Å it moved the entropy by up to 6%, and in 17 of those a low mode by 10 to 58%. ", "For a random 30 early molecules of over 35 atoms, a longer search of the gas's shapes, from another seed, gained at most 0.6 kJ/mol (0.3% of the static energy). "], "spin": {"net_unpaired_electrons": "0", "about": "No other spin of the crystal's own molecule was calculated."}, "sublimation": [{"change": "Y(C5H5)3, crystal → Y(C5H5)3, gas", "static_energy_kJ_per_mol": {"rev-vdW-DF2": 131.1, "r²SCAN-D4": 116.1, "r²SCAN+rVV10": 136.6, "PBE0-D4": 110.3, "range": "26.3 kJ/mol, 21% of their mean size"}, "enthalpy_at_298_K_kJ_per_mol_guessed_as_2RT_less": {"rev-vdW-DF2": 126.1, "r²SCAN-D4": 111.1, "r²SCAN+rVV10": 131.7, "PBE0-D4": 105.3, "range": "26.4 kJ/mol, 22% of their mean size"}}], "parts_of_the_first_static_energy_kJ_per_mol": {"parting_the_rigid_molecules_in_rev-vdW-DF2": 156.1, "their_relaxing_in_the_gas_in_rev-vdW-DF2": -25.0, "the_D4_term_of_r²SCAN-D4": 64.7, "the_D4_term_of_PBE0-D4": 111.7}, "in_rev-vdW-DF2": {"mean_bonds_Å": {"relaxed_crystal": {"Y–C": 2.717}, "gas": {"Y–C": 2.683}}, "crystal": {"density_g_per_cm3": 1.67, "short_contacts_between_molecules_Å": {"C···H": 2.45, "H···H": 2.07, "C···C": 3.23, "Y···C": 2.93}, "space_group": "P2_1/c", "hall_symbol": "-P 2ybc", "cell_Å_and_degrees": [8.345, 14.078, 19.245, 90.0, 90.09, 90.0], "fractional_sites": "Y 0.9376 0.2392 0.3631; Y 0.5702 0.2291 0.1145; C 0.7481 0.2325 0.2457; C 0.6392 0.2228 0.3024; C 0.8132 0.3266 0.2485; C 0.6352 0.3105 0.3382; C 0.7408 0.3745 0.3046; C 0.1443 0.0942 0.3525; C 0.0650 0.0798 0.4166; C 0.0319 0.0798 0.2979; C 0.9032 0.0541 0.4015; C 0.8841 0.0527 0.3287; C 0.2231 0.3229 0.3404; C 0.2321 0.2908 0.4103; C 0.1085 0.3975 0.3375; C 0.1191 0.3424 0.4497; C 0.0423 0.4088 0.4047; C 0.5275 0.0605 0.1797; C 0.3843 0.1145 0.1885; C 0.5390 0.0341 0.1092; C 0.3077 0.1204 0.1230; C 0.4055 0.0732 0.0734; C 0.4588 0.3907 0.0575; C 0.3205 0.3390 0.0786; C 0.5433 0.4185 0.1182; C 0.3181 0.3372 0.1523; C 0.4565 0.3846 0.1768; C 0.8975 0.2398 0.0909; C 0.8415 0.1493 0.0684; C 0.8414 0.3096 0.0444; C 0.7480 0.1632 0.0080; C 0.7485 0.2628 0.9925; H 0.7923 0.1742 0.2136; H 0.5723 0.1589 0.3159; H 0.8980 0.3579 0.2120; H 0.5574 0.3281 0.3817; H 0.7595 0.4485 0.3190; H 0.2697 0.1133 0.3459; H 0.1177 0.0865 0.4682; H 0.0579 0.0842 0.2424; H 0.8109 0.0352 0.4391; H 0.7742 0.0336 0.3017; H 0.2978 0.2985 0.2976; H 0.3098 0.2347 0.4300; H 0.0763 0.4375 0.2912; H 0.0933 0.3332 0.5046; H 0.9484 0.4584 0.4198; H 0.6108 0.0398 0.2205; H 0.3403 0.1442 0.2370; H 0.6358 0.9921 0.0869; H 0.1950 0.1562 0.1120; H 0.3792 0.0672 0.0181; H 0.4924 0.4070 0.0041; H 0.2291 0.3091 0.0445; H 0.6557 0.4577 0.1201; H 0.2267 0.3039 0.1844; H 0.4918 0.3939 0.2309; H 0.9756 0.2528 0.1353; H 0.8697 0.0812 0.0921; H 0.8627 0.3857 0.0488; H 0.6892 0.1078 0.9777; H 0.6748 0.2979 0.9532"}, "gas": {"Y(C5H5)3": {"search": "The learned potential OrbMol-v2 relaxed 16 shaken starts, with any groups turned, and no other isomer tried. DFT relaxed the shape that it has in the crystal's start, and the potential's lowest. They ended within 0.3 kJ/mol. One ring was then turned halfway to its next atom and it was relaxed again, which gained under 0.3 kJ/mol, if anything.", "ligand_atoms_at_bonding_distance": "Y has 15 C", "dipole_D": 0.03, "structure_Å": "Y 0.000 0.000 0.000; C 0.559 -2.098 -1.543; C 0.631 -2.598 -0.212; C -0.792 -1.780 -1.816; C -0.680 -2.616 0.321; C -1.558 -2.083 -0.654; C 1.801 1.193 -1.589; C 0.715 0.929 -2.457; C 1.385 2.180 -0.650; C -0.387 1.708 -2.031; C 0.034 2.498 -0.923; C -1.338 1.147 2.022; C -0.035 1.687 2.136; C -1.268 -0.242 2.330; C 0.850 0.632 2.464; C 0.083 -0.559 2.603; H 1.396 -1.991 -2.229; H 1.530 -2.956 0.289; H -1.184 -1.383 -2.750; H -0.960 -2.951 1.316; H -2.637 -1.975 -0.553; H 2.798 0.759 -1.660; H 0.717 0.227 -3.286; H 2.004 2.617 0.131; H -1.369 1.740 -2.502; H -0.577 3.224 -0.391; H -2.245 1.706 1.792; H 0.243 2.724 1.970; H -2.110 -0.930 2.359; H 1.923 0.726 2.634; H 0.471 -1.537 2.880"}}}, "run_times": ["r²SCAN single point on a molecule, to choose its spin, in VASP (31 atoms): 64 s on 16 vCPUs (AMD EPYC).", "rev-vdW-DF2 relaxation of a crystal and its cell in VASP (248 atoms): 5,184 s on 32 vCPUs (AMD EPYC).", "single points on a crystal, up to r²SCAN+rVV10, in VASP (248 atoms): 607 s on 32 vCPUs (AMD EPYC).", "single points on a crystal, up to PBE0, in VASP (248 atoms): 8,171 s on 32 vCPUs (Intel Xeon).", "rev-vdW-DF2 single point on a molecule in its crystal's shape, in VASP, 2 runs (31 atoms): 112 to 126 s each on 16 vCPUs (AMD EPYC).", "a search of a molecule's shapes, with the learned potential OrbMol-v2 (31 atoms): 123 s on 8 vCPUs (AMD EPYC).", "rev-vdW-DF2 relaxation of a molecule in VASP, 3 runs (31 atoms): 477 to 2,047 s each on 16 vCPUs (AMD EPYC).", "single points on a molecule, up to r²SCAN+rVV10, in VASP (31 atoms): 239 s on 16 vCPUs (AMD EPYC).", "single points on a molecule, up to PBE0, in VASP (31 atoms): 171 s on 16 vCPUs (AMD EPYC)."]}